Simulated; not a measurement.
{"formula": "MgSnSb2", "space_group": "I-42d", "property": "point defect", "of": {"defect": "Al on Mg's site"}, "method": {"name": "r²SCAN+rVV10 supercell at one k-point, searched from several starting structures in PBEsol, corrected for its size, and set against HSE06's band edges", "program": "VASP 6.6.1, with our DFT code for the band edges and the permittivity, and pydefect 0.10.1 for the correction", "known_error": "Twenty donors' levels were 0.15 eV from measured ones on average, but the seven deeper than 0.1 eV were 0.4 off and the worst 1.4; formation energies were 0.5 eV off for Schottky and Frenkel pairs, nearly all in halides, and a like calculation of neutral oxygen vacancies was 0.8 eV off."}, "notes": ["Charges from +1 to −3 were calculated, in a supercell of 48 atoms whose images lie 12.2 Å apart. There, at one mean-value k-point, away from Γ, VASP relaxed 16 defect structures with PBEsol, and then, with r²SCAN+rVV10, the best at each charge that the defect held. A relaxation stops, often at its first step in the second functional, once it is predicted to gain under 4 meV more in the first or 8 meV in the second, and that gain is counted. One that runs out of steps may have up to 50 meV left. The size correction (after Kumagai and Oba) uses a static permittivity of 13.3 to 14.1 by axis.", "Only the nearest neighbours are listed, so longer bonds may be left out.", "The remaining notes are on the crystal's structure and ground state.", "Without spin–orbit coupling, a narrow gap in r²SCAN+rVV10 of a compound of Sb, Te, Hg or Tl can be too wide as well as too narrow.", "With spin–orbit coupling a gap in r²SCAN+rVV10 is usually too narrow, so it needn't be nearer the real one than the gap without."], "caution": "Some of these results are doubtful; see the notes after them.", "values": {"stable_charges": null, "transition_levels": null, "formation_energy_with_fermi_level_at_valence_band_top_eV": null, "formation_energy_with_fermi_level_in_mid_gap_eV": null}, "structure": {"cell": {"a": 6.538, "c": 12.842}, "sites": [["Mg", "4a", 0, 0, 0], ["Sn", "4b", 0, 0, 0.5], ["Sb", "8d", 0.249, 0.25, 0.125]], "relaxed_in": "r²SCAN+rVV10", "starting_structure": "a calculated one, made by putting other elements into a structure from the Materials Project or the Crystallography Open Database and relaxing it with the learned potential PET-OMat"}, "ground_state": {"method": "r²SCAN+rVV10", "program": "our DFT code", "energy_above_hull_meV_per_atom": 22, "magnetic_order": "none"}, "notes_on_the_results": {"notes": ["The band edges are HSE06's, by our DFT code, 1.0 eV apart. Aligned by the mean electrostatic potential, HSE06's valence-band top lies 0.16 eV below r²SCAN+rVV10's, and its conduction-band bottom 0.08 eV above r²SCAN+rVV10's, whose gap is 0.78 eV with the supercell's settings. These values leave out spin–orbit coupling, which narrows the ground state's gap by 0.18 eV. Unless it is said below, a deep level stays put while those edges move, so its depth changes by that edge's shift.", "The defect's levels aren't settled, since at a charge of −2 and −3 the whole cell rearranged. Started from the same rearrangement, the perfect supercell gains nothing that matters in PBEsol, so the rearrangement is the defect's own, and reaches too far for this cell.", "The study goes on without counting those runs of the defect, so none of the numbers below is settled. That leaves no calculated state at a charge of −2 and −3, though one there may be stable. It may lie far lower, so any formation energy below may be far too high, and any charge beyond those that were calculated is a guess. As the Fermi level rises through the gap, the defect's charge goes from +1 to 0. (+1/0) is shallow: no deeper state of its electron was found, and a hydrogen-like model with a calculated band mass of 0.1 free-electron masses binds it by under 0.01 eV.", "At a charge of +1, it has 4 Sb at 2.71 Å, where Mg had 4 Sb at 2.81 Å.", "Formation energy, not settled: 0.26 eV with the Fermi level in mid-gap (−0.26 eV at the valence-band top and 0.76 eV at the conduction-band bottom), under the conditions of growth that favour the defect most, with chemical potentials, counted from the elements at 0 K, of −0.48 eV for Al and −0.82 eV for Mg, in equilibrium with elemental Sb, solid Mg₃Sb₂ from the Materials Project and solid AlSb from the Materials Project. Where the energy is below zero, the defect would form until it had moved the Fermi level. These energies put the crystal 22 meV per atom above its competing phases of other formulas, which is within the functional's error, so it is taken as level with them, which narrows the chemical potentials' range or fixes them.", "At a charge of −1, −2 and −3 at least one starting structure didn't settle, or rearranged the whole cell, and is left out.", "These further numbers aren't settled. A state at a charge of −3 isn't counted, since the whole cell rearranged. If it is counted, then by r²SCAN+rVV10's own states, at +1, 0, −1 and −3, the uncounted state at a charge of −3 misses being stable by 1.49 eV. A carrier in a wide orbital is counted from its band edge there, and moves with it from r²SCAN to HSE06. The energy of so spread an electron depends on the cell. At its one k-point, the perfect crystal's lowest empty level lies 0.51 eV above the conduction-band bottom."]}, "run_times": {"this_property": ["Our DFT code, r²SCAN single point, 2 runs (8 atoms): 6 s (32 k-points) and 10 s (147 k-points) on 4 vCPUs.", "Our DFT code, r²SCAN single point with band energies, 3 runs (8 atoms, 75 k-points): from 5 s (bands at 4 k-points) to 23 s (bands at 61 k-points) on 4 vCPUs, summing to 37 s.", "Our DFT code, HSE06 single point with band energies (8 atoms, 75 k-points, bands at 2 k-points): 45 s on 16 vCPUs (AMD EPYC).", "Our DFT code, r²SCAN DFPT Γ-point phonons, permittivity and Born charges with their ground state (8 atoms, 75 k-points, further k-points of its own for the field's response): 1.9 min on 4 vCPUs (AMD EPYC 9R45).", "pydefect, finite-size charge corrections, 20 runs: 2 to 3 s each on 4 vCPUs (AMD EPYC), summing to 47 s.", "Its runs, timed or not, include those on the perfect crystal, and any on an element, but not those behind its hull of competing phases."]}}